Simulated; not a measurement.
{"formula": "RbUSbO6", "space_group": "Imma", "property": "Mössbauer parameters", "of": {"nucleus": "121Sb"}, "method": {"name": "r²SCAN", "program": "dft", "known_error": "In our tests its isomer shifts missed 16 measured ones by 0.5 mm/s on average, and its quadrupole couplings missed 83 measured ones of various elements, three of them Sb's, by 10% in the median."}, "notes": ["The parameters are for atoms at rest. Velocities are for the γ ray of 37.13 keV. The coupling is eQVzz, for the ground level's tabulated quadrupole moment Q of −543 mb (Stone, IAEA, INDC(NDS)-0833, 2021).", "The isomer shift is against InSb, from the density at the nucleus by a straight line that is fitted to the measured shifts of 16 sites. In our tests that line put InSb itself at +0.47 mm/s, and not at zero. How well it ranks similar crystals hasn't been tested.", "Spin–orbit coupling is left out, which can move the gradients at and beside U and Sb. In our tests it moved some heavy elements' by next to nothing, and Bi's in Bi₂Se₃ by over half.", "The remaining notes are on the crystal's structure and ground state.", "Where empty 5f levels set the gap, that in r²SCAN can be far narrower than a hybrid functional's, and we haven't tested it against measurement.", "With spin–orbit coupling a gap in r²SCAN is usually too narrow, so it needn't be nearer the real one than the gap without."], "structure": {"cell": {"a": 7.314, "b": 7.882, "c": 10.749}, "sites": [["Rb", "4e", 0, 0.25, 0.5946], ["U", "4a", 0, 0, 0], ["Sb", "4c", 0.25, 0.25, 0.25], ["O", "4e", 0, 0.25, 0.3149], ["O", "4e", 0, 0.25, 0.9299], ["O", "16j", 0.1982, 0.0705, 0.1248]], "relaxed_in": "r²SCAN", "starting_structure": "a calculated one from the Alexandria database"}, "values": {"sites": {"Sb": {"isomer_shift_mm_per_s": 8.4, "quadrupole_coupling_mm_per_s": 2.37, "Vzz_1e21_V_per_m2": -5.4, "asymmetry": 0.12, "Vzz_axis": "towards a neighbouring O"}}}, "ground_state": {"method": "r²SCAN", "program": "dft", "energy_above_hull_meV_per_atom": 0, "magnetic_order": "none"}, "notes_on_the_results": {"notes": ["By Löwdin's projections, Sb's valence shell holds 0.97 s and 1.74 p electrons, of which the p orbital along the axis of Vzz holds 0.58 electrons, and the two across it 0.58 each on average. These counts move charge from anions to cations, so they compare only between sites with like neighbours, and to about 0.03 electron. In our tests an imbalance of under 0.2 electron followed the gradient poorly. In a few test crystals an s electron was worth about −19 mm/s of shift, and a p electron +1."]}, "run_times": {"this_property": ["r²SCAN single point with electric field gradients (18 atoms, 5×5×5 k-mesh): 40 s on 4 vCPUs (Intel Xeon).", "r²SCAN single point (18 atoms, 5×5×5 k-mesh): 47 s on 4 vCPUs (Intel Xeon).", "Together these used 5.8 vCPU-minutes."]}}